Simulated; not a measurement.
{"formula": "YSe", "space_group": "Fm-3m", "property": "phonon-limited electrical resistivity", "method": {"name": "Harmonic phonons and their coupling to the electrons by linear response in r²SCAN, without spin–orbit coupling, and then the Boltzmann equation, whose result our own script scales to the converged plasma energy", "program": "dft", "known_error": "In our tests it gave 0.35 to 1.6 times the measured resistivities of 37 compounds, and typically 0.85 times."}, "notes": ["The mesh of phonons stands for a supercell 16 Å wide. The electrons' smearing of 0.4 eV, with which the phonons were calculated, can hide a weak charge-density wave. For the sums over the Fermi surface, the phonons and their coupling were interpolated onto a much denser mesh.", "In our tests on 20 superconductors, λ in r²SCAN was typically 1.5 times the value inferred from experiment."], "caution": "Some of these results are doubtful; see the notes after them.", "structure": {"cell": {"a": 5.76}, "sites": [["Y", "4a", 0, 0, 0], ["Se", "4b", 0.5, 0.5, 0.5]], "relaxed_in": "r²SCAN", "starting_structure": "a measured one from the Crystallography Open Database"}, "values": {"resistivity_300K_microohm_cm": 39, "resistivity_rise_300K_percent_per_K": 0.34, "resistivity_77K_microohm_cm": 8.2, "resistivity_of_8nm_wire_along_best_of_three_axes_300K_microohm_cm": 47, "current_weighted_mean_free_path_300K_nm": 2.9, "drude_lifetime_300K_fs": 3.0, "electronic_thermal_conductivity_by_wiedemann_franz_300K_W_per_m_K": 19, "plasma_energy_eV": 6.5, "root_mean_square_fermi_speed_1e6_m_per_s": 0.88, "states_of_both_spins_at_fermi_level_per_eV_per_atom": 0.5, "electron_phonon_coupling_lambda": 0.96, "transport_electron_phonon_coupling": 1.46, "phonon_energy_below_which_half_of_the_transport_coupling_lies_meV": 8.5, "phonon_energy_below_which_half_of_the_resistivity_at_77K_lies_meV": 8.2}, "ground_state": {"method": "r²SCAN", "program": "dft", "energy_above_hull_meV_per_atom": 0, "magnetic_order": "none"}, "notes_on_the_results": {"notes": ["In μΩ cm, the resistivity is 1207 times the transport coupling, λ_tr, over the square of the plasma energy in eV, times 0.99 for how fully 300 K excites the phonons, and times 0.93 for the rest: the current favours the states that scatter least, and the bands change within kT of the Fermi level. The rise with temperature and the value at 77 K are by Ziman's formula, which at 77 K lay 10 to 80% above the full Boltzmann equation in our tests.", "The mean free path is so short that a real crystal's resistivity would begin to saturate, below the value given. The wire is a square one along an edge of the cubic cell, whose walls scatter every electron diffusely. Wires in other directions may differ: in our two tests on cubic metals, they gave up to 7% more in NiAl, and about twice as much in ReO₃.", "The mean free path isn't scaled to the converged plasma energy, and its convergence with the mesh for the Fermi surface wasn't checked. With an eighth of the points on the mesh for the Fermi surface, the resistivity comes out within 1%, and the wire's differs by 4%. The full mesh's density of states is within 3% of the converged one. The phonons' own mesh wasn't refined."]}, "run_times": {"this_property": ["r²SCAN single point (2 atoms, 6×6×6 k-mesh): 4 s on 4 vCPUs (AMD EPYC).", "r²SCAN relaxation, 2 runs (2 atoms): 5 s (12×12×12 k-mesh, 3 steps) and 7 s (16×16×16 k-mesh, 2 steps) on 4 vCPUs (AMD EPYC).", "r²SCAN DFPT electron–phonon coupling with its ground state, Boltzmann resistivity and Eliashberg equations (2 atoms, 12×12×12 k-mesh, 4×4×4 q-mesh, 30×30×30 fine k- and q-mesh): 13 min on 16 vCPUs (AMD EPYC).", "Together these used 3.4 vCPU-hours."]}}